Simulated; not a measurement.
{"formula": "Ca3MgAl", "space_group": "Pm-3m", "property": "relaxed structure and formation energy", "method": {"name": "r²SCAN", "program": "dft", "known_error": "On alloys and other crystals with few anions or none in our tests, it missed measured formation enthalpies by 0.05 eV per atom and volumes by 1.5% on average. Its competing phases and elements may have used any of our builds. Put on one zero, their energies agreed within 0.13 meV per atom in nine of ten, but about one magnetic run in fifty ended in another state."}, "notes": ["A learned potential took the relaxation's first steps, and DFT finished it. No distortion of lower symmetry was looked for, except any that an order of spins or orbitals brings, so the crystal may be unstable against one.", "The hull is built from a list of measured and predicted phases of these elements, in the same method. Most of those were relaxed by a learned potential and then loosely by DFT, which in a few left the potential's cell as it was.", "The states at the Fermi level are averaged over about 0.1 eV.", "A label such as Ca1 counts that element's sites, in the structure's order.", "The formation energy is relative to fcc Ca, hcp Mg and fcc Al."], "values": {"formation_energy_eV_per_atom": -0.101, "energy_above_hull_meV_per_atom": 72, "cohesive_energy_eV_per_atom": 2.41, "band_gap_eV": 0.0, "states_at_fermi_level_per_eV_per_atom": 0.64, "unenhanced_sommerfeld_coefficient_mJ_per_K2_per_mol_of_atoms": 1.51, "density_g_per_cm3": 1.82, "volume_Å3_per_atom": 31.28, "magnetic_order": "none", "dimensions_of_bonding": 3, "is_polar": false, "nearest_neighbours_Å": {"Ca–Al": 3.28, "Ca–Mg": 3.46, "Ca–Ca": 3.57}, "neighbours": {"Ca1": "8 Ca at 3.63 Å and 6 Mg at 3.89 Å", "Ca2": "3 Al at 3.28 Å, 3 Mg at 3.46 Å and 4 Ca (3 at 3.57 and 1 at 3.63 Å)", "Mg": "10 Ca (8 at 3.46 and 2 at 3.89 Å) and 4 Al at 3.89 Å", "Al": "8 Ca at 3.28 Å [cube]"}, "lowest_mixture_of_other_formulas": [{"formula": "Ca8Al3", "space_group": "P-1", "share_of_atoms": 0.668, "formation_energy_eV_per_atom": -0.185, "structure_is_from": "the Materials Project"}, {"formula": "CaMg2", "space_group": "P6_3/mmc", "share_of_atoms": 0.3, "formation_energy_eV_per_atom": -0.131, "structure_is_from": "the Materials Project"}, {"formula": "Ca4Al5", "space_group": "P6_3/mmc", "share_of_atoms": 0.032, "formation_energy_eV_per_atom": -0.315, "structure_is_by_analogy": true}], "energy_above_that_mixture_meV_per_atom": 72}, "structure": {"cell": {"a": 7.771}, "sites": [["Ca", "1a", 0, 0, 0], ["Ca", "8g", 0.2701, 0.2701, 0.2701], ["Mg", "3d", 0.5, 0, 0], ["Al", "3c", 0, 0.5, 0.5]], "relaxed_in": "r²SCAN", "before_relaxation": {"source": "a calculated one from the Alexandria database", "space_group": "Pm-3m", "cell": {"a": 7.755}, "sites": [["Ca", "1a", 0, 0, 0], ["Ca", "8g", 0.269, 0.269, 0.269], ["Mg", "3d", 0.5, 0, 0], ["Al", "3c", 0, 0.5, 0.5]]}}, "notes_on_the_results": {"notes": ["Another structure of this formula, one from Alexandria in space group Cmcm, lies 28 meV per atom below the crystal. That structure has a formation energy of −0.128 eV per atom and 30.8 Å³ per atom, and is listed with 10 atoms in its primitive cell. On its own mesh of k-points, that structure's gap is zero in r²SCAN.", "No moments survive from a start with parallel spins."]}, "run_times": {"relaxation_and_ground_state": ["The learned potential PET-MAD, first guess at the structure, which DFT may not use (15 atoms): 18 s on 4 vCPUs (AMD EPYC).", "r²SCAN single point, 4 runs (15 atoms): from 12 s (5×5×5 k-mesh, light settings) to 22 s (5×5×5 k-mesh, spin-polarised, light settings) on 4 vCPUs (Intel Xeon), summing to 72 s.", "r²SCAN relaxation (15 atoms, 5×5×5 k-mesh, 4 steps): 9 s on 16 vCPUs (AMD EPYC).", "r²SCAN single point with band energies (15 atoms, 5×5×5 k-mesh, bands at 36 k-points): 9 s on 16 vCPUs (Intel Xeon).", "Together these used 11 vCPU-minutes."]}}